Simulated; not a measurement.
{"formula": "La", "space_group": "P6_3/mmc", "property": "dilute substitutional solute", "of": {"solute": "Zn"}, "method": {"name": "r²SCAN supercell, relaxed in a fixed cell and corrected for its strain", "program": "dft", "known_error": "In pure non-magnetic metals, plain r²SCAN missed 22 measured heats of solution by 0.13 eV on average and up to 0.5, 32 changes of volume by 0.6 Å³ and up to 3.8, with transition metals' the worst, and 18 bindings with a vacancy by 0.07 eV and up to 0.2, and all three heats at saturation were 0.3 to 0.7 eV too high."}, "notes": ["Those differ slightly, which adds to the error of any difference between the runs, and can by itself fail a check.", "One atom of Zn took the place of one of La in a supercell of 48 atoms that repeats every 12.0 Å, and the atoms were relaxed in the fixed cell. Each of two unlike sites was calculated.", "An element's sites are numbered in the order in which the structure lists them."], "structure": {"cell": {"a": 3.782, "c": 12.036}, "sites": [["La", "2a", 0, 0, 0], ["La", "2c", "1/3", "2/3", 0.25]], "relaxed_in": "r²SCAN", "starting_structure": "a measured one from the Crystallography Open Database"}, "values": {"heat_of_solution_from_its_element_eV": null, "heat_of_solution_at_saturation_eV": null, "change_of_volume_Å3_per_solute_atom": null, "strongest_binding_with_a_neighbouring_vacancy_eV": null}, "ground_state": {"method": "r²SCAN", "program": "dft", "energy_above_hull_meV_per_atom": 0, "magnetic_order": "none"}, "notes_on_the_results": {"notes": ["With the Zn on La2, a check fails. The crystal itself has a lower form, into which the defect lets it relax. With the atom put back, the supercell of 48 atoms relaxes to 4 meV per atom under the crystal, or 0.21 eV in all. There La has moved furthest, by 0.33 Å, and to within 0.1 Å the space group is P-62m. In a metal, so small a gain may come from the sampling of k-points. With a lone vacancy of La1, a check fails. One La lies 9.7 Å away, about as far as the supercell reaches, yet its bond to one La, which is 8.9 Å from the defect, goes from 3.78 to 3.51 Å. So the distortion may be that of the defect and its copies together, and a lone one's may differ. The crystal itself has a lower form, into which the defect lets it relax. With the atom put back, the supercell of 48 atoms relaxes to 5 meV per atom under the crystal, or 0.24 eV in all. There La has moved furthest, by 0.30 Å, and to within 0.1 Å the space group is P6_3/m. In a metal, so small a gain may come from the sampling of k-points. So the numbers below are only as calculated, and none counts as a value.", "Its heat of solution on La2 is −0.13 eV, counted from hcp Zn (space group P6_3/mmc), so dissolving it gives off heat. The heat would be 0.00 eV on La1. At saturation the heat on La2 is 0.60 eV, with a chemical potential, counted from the element at 0 K, of −0.72 eV for Zn, in equilibrium with solid La₂Zn (structure by analogy). That heat depends on how stable solid La₂Zn really is, for which only a predicted structure was used. The higher the heat at saturation, the less dissolves.", "With the Zn on La2, relaxing moves the nearest atoms: 12 La by between 0.48 Å inwards and 0.29 Å outwards. The Zn ends 0.09 Å off the site, and as nearest neighbours has 12 La at 3.33 to 4.06 Å. By the cell's stress and the host's bulk modulus, each atom of Zn would shrink the crystal by 30.0 Å³, or 81% of a mean atom's volume. For the fixed cell's strain, 0.02 eV has been taken off its energy there. For a large misfit, larger cells changed the heats by up to 0.2 eV in our three tests, and may change them by more. The solute is set against the supercell relaxed without it, which lies 0.21 eV under the undistorted crystal. This state has no moments, and no run started with one on the solute.", "On La1 the Zn would change the volume by −34.3 Å³, and has 12 La at 3.56 to 3.69 Å.", "Its binding energy with a vacancy of La2 at 3.78 Å is 0.24 eV, so they attract. There the Zn, which is on La2, moves 0.20 Å away from the empty site. With other neighbours it is 0.12 eV for La1 at 3.72 Å. Each is counted from the solute and the vacancy in cells of their own, with every cell corrected for its strain. A lone vacancy takes 1.43 eV on La2 and 1.52 eV on La1. Each cell is also set against the host as that relaxes once the cell's defects are undone. Against the undistorted host, the binding of 0.24 eV would be 0.03 eV. In the cell that gives the binding of 0.24 eV, one La lies 8.3 Å away, about as far as the supercell reaches, yet its bond to one La, which is 6.4 Å from the defect, goes from 4.14 to 4.26 Å. So the distortion may be that of the defect and its copies together, and a lone one's may differ.", "No site between the atoms was calculated. Each cell was relaxed again after the Zn, or a lone vacancy's neighbour, had been pushed 0.3 Å off its place, so that no symmetry could hold it. That lowered the cell's energy by 0.17 eV for the lone Zn on La2, 0.24 eV for the lone vacancy of La1 and 0.34 eV for the lone vacancy of La2, and the results above are for those forms. A lower form may still have been missed. Zero-point motion and the entropy of vibrations are left out."]}, "run_times": {"this_property": ["Choice of a supercell: 3 s on 16 vCPUs (Intel Xeon).", "r²SCAN single point, 3 runs (4 atoms, 1,500 k-points): 8 to 15 s each on 4 vCPUs (AMD EPYC), summing to 37 s.", "r²SCAN single point, 2 runs (47 atoms, 5×5×5 k-mesh): 2.0 to 3.0 min each on 16 vCPUs (AMD EPYC).", "r²SCAN relaxation in a fixed cell, 13 runs (12 k-points): from 28 s (48 atoms, 4 steps) to 6.1 min (47 atoms, 13 steps) on 16 vCPUs (AMD EPYC), summing to 34 min.", "r²SCAN single point, 5 runs (5×5×5 k-mesh): from 93 s (48 atoms) to 5.9 min (47 atoms) on 16 vCPUs (AMD EPYC), summing to 20 min.", "r²SCAN single point, 7 runs (5×5×5 k-mesh): from 46 min (48 atoms) to 69 min (47 atoms) on 16 vCPUs (AMD EPYC), summing to 6.4 h.", "r²SCAN relaxation in a fixed cell, 8 runs (12 k-points): from 34 s (48 atoms, 3 steps) to 6.5 min (47 atoms, 12 steps) on 16 vCPUs (AMD EPYC), summing to 26 min.", "Together these used 126 vCPU-hours.", "Its runs, timed or not, include those on the perfect crystal, but not any shared ones behind its elements' energies and its competing phases."]}}